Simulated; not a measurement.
{"formula": "NH4NiPO4·6H2O", "space_group": "Pmn2_1", "property": "band gap", "method": {"name": "HSE06, without phonons or spin–orbit coupling", "program": "dft", "known_error": "In our tests on 44 magnetic insulators of 3d metals, HSE06 missed the measured gap, mostly an edge of absorption, by 0.7 eV on average, and was usually too wide."}, "notes": ["The least direct gap is taken within one spin.", "Excitations within a partly filled d shell can absorb light far below this gap.", "The remaining notes are on the crystal's structure and ground state.", "r²SCAN+U+rVV10 can choose the wrong magnetic order, or give one to a crystal that really has none."], "caution": "The crystal's structure or ground state is in some doubt; see the notes after the results.", "values": {"band_gap_eV": 6.19, "gap_type": "between opposite spins", "valence_top_at": "Γ", "conduction_bottom_at": "Γ", "least_direct_gap_eV": 6.41, "least_direct_gap_at": "Γ", "sizes_of_the_largest_moments_within_atomic_spheres_μB": {"Ni": 1.75}}, "structure": {"cell": {"a": 6.886, "b": 6.036, "c": 11.077}, "sites": [["N", "2a", 0, 0.1222, -0.0009], ["H", "2a", 0, 0.1415, 0.091], ["H", "2a", 0, 0.2731, 0.953], ["H", "2a", 0, 0.6825, 0.3942], ["H", "2a", 0, 0.7843, 0.5272], ["H", "4b", 0.1176, 0.5075, 0.2417], ["H", "4b", 0.1209, 0.0285, 0.9784], ["H", "4b", 0.1811, 0.6679, 0.9314], ["H", "4b", 0.1821, 0.8764, 0.7163], ["H", "4b", 0.1988, 0.2929, 0.5527], ["H", "4b", 0.2438, 0.8759, 0.23], ["Ni", "2a", 0, 0.1328, 0.3597], ["P", "2a", 0, 0.5002, 0.7325], ["O", "2a", 0, 0.4526, 0.2852], ["O", "2a", 0, 0.5203, 0.8714], ["O", "2a", 0, 0.7342, 0.6757], ["O", "2a", 0, 0.821, 0.4399], ["O", "4b", 0.1842, 0.3769, 0.6906], ["O", "4b", 0.2016, 0.0319, 0.2368], ["O", "4b", 0.2234, 0.231, 0.4705]], "relaxed_in": "r²SCAN+U+rVV10 (U = 2.4 eV on Ni)", "starting_structure": "a calculated one from the Materials Project"}, "ground_state": {"method": "r²SCAN+U+rVV10", "program": "dft", "energy_above_hull_meV_per_atom": 0, "band_gap_eV": 4.84, "magnetic_order": "ferromagnetic", "kind_of_order_is_decided_in_this_method": false}, "notes_on_the_results": {"notes": ["The valence top is in the majority spin, and the conduction bottom in the other.", "The remaining notes are on the crystal's structure and ground state.", "The magnetic order is undecided, since the lowest states are too close to rank with confidence."]}, "run_times": {"this_property": ["HSE06 single point with band energies (58 atoms, 18 k-points, bands at 8 k-points, spin-polarised): 2.4 min on 16 vCPUs (Intel Xeon)."]}}